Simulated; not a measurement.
{"formula": "NbNiRuGa", "space_group": "I-4m2", "property": "Mössbauer parameters", "of": {"nucleus": "99Ru"}, "method": {"name": "r²SCAN", "program": "dft", "known_error": "In our tests its isomer shifts missed 11 measured ones by 0.06 mm/s on average, of a range of 1.9."}, "notes": ["The parameters are for atoms at rest. Velocities are for the γ ray of 89.4 keV. The coupling is eQVzz, for the excited level's tabulated quadrupole moment Q of +231 mb (Stone, IAEA, INDC(NDS)-0833, 2021).", "The isomer shift is against Ru metal, from the density at the nucleus by a straight line that is fitted to the measured shifts of 11 sites. Four of those are complex ions, which we calculated in salts of our own choice. We haven't compared this nucleus's calculated couplings with measured ones."], "structure": {"cell": {"a": 3.938, "c": 7.185}, "sites": [["Nb", "2a", 0, 0, 0], ["Ni", "2c", 0, 0.5, 0.25], ["Ru", "2d", 0, 0.5, 0.75], ["Ga", "2b", 0, 0, 0.5]], "relaxed_in": "r²SCAN", "starting_structure": "a calculated one from the Alexandria database"}, "values": {"sites": {"Ru": {"isomer_shift_mm_per_s": -0.22, "quadrupole_coupling_mm_per_s": -0.27, "Vzz_1e21_V_per_m2": -3.49, "asymmetry": 0, "Vzz_axis": "along c"}}}, "ground_state": {"method": "r²SCAN", "program": "dft", "energy_above_hull_meV_per_atom": 97, "magnetic_order": "none"}, "notes_on_the_results": {"notes": ["By Löwdin's projections, Ru's d orbitals hold 7.42 electrons, and dxy + dx²−y² − (dxz + dyz)/2 − dz² is −0.01, with z along the axis of Vzz. These counts move charge from anions to cations, so they compare only between sites with like neighbours, and to about 0.03 electron. A positive imbalance makes Vzz more positive, but uneven p orbitals, which aren't counted, often outweigh it."]}, "run_times": {"this_property": ["r²SCAN single point with electric field gradients (4 atoms, 18,000 k-points): 32 s on 16 vCPUs (AMD EPYC).", "r²SCAN single point with electric field gradients (4 atoms, 7,776 k-points): 47 s on 4 vCPUs (AMD EPYC).", "r²SCAN single point (4 atoms, 3,888 k-points): 35 s on 4 vCPUs (AMD EPYC).", "Together these used 14 vCPU-minutes."]}}